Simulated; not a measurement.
{"formula": "YAlO3", "space_group": "Pnma", "property": "the elastic constants, and the bulk, shear and Young's moduli", "method": {"name": "small strains, starting from the crystal as relaxed in r²SCAN+rVV10", "program": "our DFT code", "run_in": "r²SCAN+rVV10", "as_run": ["Our DFT code strained the relaxed crystal, in r²SCAN+rVV10."], "in_general": "The cell is strained slightly along each independent direction, its atoms are relaxed, and the elastic constants are read from the stresses, in the ground state's own method and magnetic order. The moduli are Hill's means for a dense polycrystal at 0 K. They say how a perfect crystal gives at first, and nothing of when it yields or breaks. Our DFT code, VASP or ABINIT gives the forces and stresses, and our own scripts fit the constants to them. Outside our DFT code they also relax the atoms, and they correct VASP's stress for its cutoff."}, "notes": ["Our DFT code strained the relaxed crystal, in r²SCAN+rVV10."], "values": {"bulk_modulus_in_GPa": 213, "shear_modulus_in_GPa": 127, "Young's_modulus_in_GPa": 319}, "structure": {"cell": {"a": 5.31, "b": 7.362, "c": 5.171}, "sites": [["Y", "4c", 0.052, 0.25, 0.4882], ["Al", "4a", 0, 0, 0], ["O", "4c", 0.479, 0.25, 0.5834], ["O", "8d", 0.2068, 0.544, 0.7065]], "relaxed_in": "r²SCAN+rVV10", "starting_structure": "a calculated one from the Materials Project"}, "notes_on_the_results": {"notes": ["Elastic constants in GPa (atoms relaxed under strains of about 1%, x along a and y in the plane of a and b): C₁₁ = 321, C₁₂ = 138, C₁₃ = 135, C₂₂ = 367, C₂₃ = 150, C₃₃ = 394, C₄₄ = 149, C₅₅ = 109, C₆₆ = 172.", "A polycrystal, by Hill's mean: bulk modulus 213 GPa, shear modulus 127 GPa, Young's modulus 319 GPa, Poisson's ratio 0.25."]}, "run_times": {"this_calculation": ["Our DFT code, r²SCAN+rVV10 relaxation in a fixed cell for the elastic constants, 7 runs (20 atoms, 96 k-points): from 5 s (1 step) to 15 s (4 steps) on 16 vCPUs, summing to 75 s."]}}